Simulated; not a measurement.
{"formula": "MgHf", "space_group": "R-3m", "property": "relaxed structure and formation energy", "method": {"name": "r²SCAN", "program": "dft", "known_error": "On alloys and other crystals with few anions or none in our tests, it missed measured formation enthalpies by 0.05 eV per atom and volumes by 1.5% on average. Its competing phases and elements may have used any of our builds. Put on one zero, their energies agreed within 0.13 meV per atom in nine of ten, but about one magnetic run in fifty ended in another state."}, "notes": ["A learned potential took the relaxation's first steps, and DFT finished it. No distortion of lower symmetry was looked for, except any that an order of spins or orbitals brings, so the crystal may be unstable against one.", "The values with spin–orbit coupling rest on a further run, with no atom moved. All the others leave it out.", "The hull is built from a list of measured and predicted phases of these elements, in the same method. Most of those were relaxed by a learned potential and then loosely by DFT, which in a few left the potential's cell as it was.", "In our tests the cohesive energies of 22 transition metals missed by 0.4 eV per atom on average, and a compound carries its elements' errors in proportion.", "The states at the Fermi level are averaged over about 0.1 eV.", "The formation energy is relative to hcp Mg and hcp Hf."], "values": {"formation_energy_eV_per_atom": 0.033, "energy_above_hull_meV_per_atom": 41, "cohesive_energy_eV_per_atom": 4.0, "band_gap_eV": 0.0, "states_at_fermi_level_per_eV_per_atom": 0.54, "unenhanced_sommerfeld_coefficient_mJ_per_K2_per_mol_of_atoms": 1.26, "density_g_per_cm3": 7.39, "volume_Å3_per_atom": 22.78, "magnetic_order": "none", "formation_energy_with_spin_orbit_eV_per_atom": 0.032, "band_gap_with_spin_orbit_eV": 0.0, "states_at_fermi_level_with_spin_orbit_per_eV_per_atom": 0.54, "dimensions_of_bonding": 3, "is_polar": false, "nearest_neighbours_Å": {"Hf–Hf": 3.02, "Mg–Mg": 3.2}, "neighbours": {"Mg": "9 Mg at 3.20 Å and 3 Hf at 3.22 Å [anticuboctahedron]", "Hf": "9 Hf (3 at 3.02 and 6 at 3.20 Å) and 3 Mg at 3.22 Å [cuboctahedron]"}, "lowest_mixture_of_other_formulas": [{"formula": "Hf", "share_of_atoms": 0.5}, {"formula": "Mg", "share_of_atoms": 0.5}], "energy_above_that_mixture_meV_per_atom": 33}, "structure": {"cell": {"a": 3.2, "c": 30.819}, "sites": [["Mg", "6c", 0, 0, 0.1244], ["Hf", "6c", 0, 0, 0.2945]], "relaxed_in": "r²SCAN", "before_relaxation": {"source": "a calculated one from the Alexandria database", "space_group": "R-3m", "cell": {"a": 3.206, "c": 30.913}, "sites": [["Mg", "6c", 0, 0, 0.1242], ["Hf", "6c", 0, 0, 0.2945]]}}, "notes_on_the_results": {"notes": ["The crystal lies 41 meV per atom above another structure of this formula, one from Alexandria in space group P4/nmm. That structure has a formation energy of −0.007 eV per atom and 22.5 Å³ per atom, and is listed with 4 atoms in its primitive cell. On its own mesh of k-points, that structure's gap is zero in r²SCAN.", "No lower state came from starting with parallel or opposed spins."]}, "run_times": {"relaxation_and_ground_state": ["The learned potential PET-MAD, first guess at the structure, which DFT may not use (4 atoms): 13 s on 4 vCPUs (AMD EPYC).", "r²SCAN single point, 8 runs: from 5 s (4 atoms, 432 k-points, light settings) to 26 s (8 atoms, 256 k-points, spin-polarised, light settings) on 4 vCPUs (Intel Xeon), summing to 1.8 min.", "r²SCAN single point, 2 runs (8 atoms, spin-polarised, light settings): 9 s (256 k-points) and 10 s (216 k-points) on 16 vCPUs (AMD EPYC).", "r²SCAN relaxation (4 atoms, 432 k-points, 5 steps): 25 s on 4 vCPUs (Intel Xeon).", "r²SCAN relaxation (4 atoms, 2,646 k-points, 5 steps): 11 s on 16 vCPUs (AMD EPYC).", "r²SCAN single point with band energies (4 atoms, 675 k-points, bands at 276 k-points): 19 s on 4 vCPUs (Intel Xeon).", "r²SCAN single point with density of states (4 atoms, 2,000 k-points): 28 s on 4 vCPUs (Intel Xeon).", "r²SCAN+SOC single point with density of states (4 atoms, 2,000 k-points): 23 s on 16 vCPUs (Intel Xeon).", "Together these used 27 vCPU-minutes."]}}